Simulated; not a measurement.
{"formula": "LaIBr2", "space_group": "Cmcm", "property": "effective masses", "method": {"name": "r²SCAN+rVV10 without spin–orbit coupling or phonons, as the bare bands' conductivity masses, averaged over each edge's carriers at 300 K", "program": "The DFT code and BoltzTraP2 26.3.1", "known_error": "In our tests against HSE06 with spin–orbit coupling, r²SCAN's mean masses were 8% off for the electrons of 12 semiconductors and 13% off for the holes of nine, which were mostly too light."}, "notes": ["A carrier's mass is the harmonic mean over directions.", "The distance to the next band is the least at one k-point, among the states within 0.1 eV of the edge.", "Spin–orbit coupling on its heavy atoms can change the masses markedly.", "Coordinates of k are in the reciprocal axes of the conventional cell.", "The remaining notes are on the crystal's structure and ground state.", "The gap of a halide in r²SCAN+rVV10 is typically 25 to 35% too narrow, by our tests.", "With spin–orbit coupling a gap in r²SCAN+rVV10 is usually too narrow, so it needn't be nearer the real one than the gap without."], "caution": "The crystal's structure or ground state is in some doubt; see the notes after the results.", "structure": {"cell": {"a": 4.429, "b": 12.568, "c": 9.321}, "sites": [["La", "4c", 0, 0.2524, 0.25], ["I", "4c", 0, 0.5644, 0.25], ["Br", "8f", 0, 0.1497, 0.5633]], "relaxed_in": "r²SCAN+rVV10", "starting_structure": "a calculated one, made by putting other elements into a structure from the Materials Project or the Crystallography Open Database and relaxing it with the learned potential PET-OMat"}, "values": {"electron_mass_mₑ": 1.3, "electron_masses_by_direction_mₑ": {"along b": 1.1, "along a": 1.3, "along c": 1.6}, "electron_density_of_states_mass_mₑ": 1.2, "effective_density_of_conduction_states_at_300_K_per_cm3": 3.2e+19, "conduction_bottom_at": "zone-boundary point k = (0, 1, 0)", "distance_to_the_next_conduction_band_eV": 0.2, "hole_mass_mₑ": 1.1, "hole_masses_by_direction_mₑ": {"along c": 0.5, "along a": 1.9, "along b": 3.1}, "hole_density_of_states_mass_mₑ": 1.3, "effective_density_of_valence_states_at_300_K_per_cm3": 3.6e+19, "valence_top_at": "Γ", "distance_to_the_next_valence_band_eV": 0.23}, "ground_state": {"method": "r²SCAN+rVV10", "program": "dft", "energy_above_hull_meV_per_atom": 12, "magnetic_order": "none"}, "notes_on_the_results": {"notes": ["The remaining notes are on the crystal's structure and ground state.", "The crystal's relaxation moved far from the starting structure.", "The crystal's strongest bonds, judged by their lengths, formed layers before its relaxation, and now form a three-dimensional network.", "Another structure of this formula, one from OQMD in space group P2_1/m, lies 11 meV per atom below the crystal."]}, "run_times": {"this_property": ["r²SCAN+rVV10 single point with band energies, 2 runs (8 atoms, 48 k-points): 13 s (bands at 27 k-points) and 18 s (bands at 52 k-points) on 4 vCPUs (Intel Xeon).", "r²SCAN+rVV10 single point with band energies, 4 runs (8 atoms, 48 k-points): from 4 s (bands at 174 k-points) to 15 s (bands at 320 k-points) on 16 vCPUs, summing to 44 s.", "BoltzTraP2, band interpolation and Boltzmann transport (8 atoms, 14 bands, 400 irreducible k-points): 24 s on 4 vCPUs (AMD EPYC).", "Together these used 15 vCPU-minutes."]}}